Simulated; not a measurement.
{"formula": "Fr3Rb5H8", "space_group": "R-3m", "property": "relaxed structure and formation energy", "method": {"name": "r²SCAN+rVV10", "program": "dft", "known_error": "On compounds with a large volume per atom in our tests, it missed measured formation enthalpies by 0.06 eV per atom and volumes by 1.7% on average."}, "notes": ["A learned potential took the relaxation's first steps, and DFT finished it. No distortion of lower symmetry was looked for, except any that an order of spins or orbitals brings, so the crystal may be unstable against one.", "The values with spin–orbit coupling rest on a further run, with no atom moved. All the others leave it out.", "The hull is built from a list of measured and predicted phases of these elements, in the same method. Most of those were relaxed by a learned potential and then loosely by DFT, which in a few left the potential's cell as it was.", "The formation energy leaves out zero-point energy, which matters with so much hydrogen.", "A label such as Rb1 counts that element's sites, in the structure's order.", "The formation energy is relative to bcc Fr (a calculated form, as the solid has never been made), bcc Rb and H₂ molecules.", "Our list of phases has no other structure of this formula, so none was compared.", "Nearly all the compounds of Fr from which the hull is built are copies of like elements' compounds, so a missing competing phase is likelier than usual.", "Francium has no stable isotope, so this crystal is radioactive.", "The gap in r²SCAN+rVV10 is typically 20 to 30% too narrow, by our tests."], "values": {"formation_energy_eV_per_atom": -0.248, "energy_above_hull_meV_per_atom": 11, "band_gap_eV": 2.33, "gap_is_direct": true, "least_direct_gap_eV": 2.33, "density_g_per_cm3": 3.98, "volume_Å3_per_atom": 28.83, "magnetic_order": "none", "formation_energy_with_spin_orbit_eV_per_atom": -0.251, "band_gap_with_spin_orbit_eV": 2.32, "least_direct_gap_with_spin_orbit_eV": 2.32, "dimensions_of_bonding": 3, "is_polar": false, "nearest_neighbours_Å": {"Rb–H": 2.98, "Fr–H": 3.16}, "neighbours": {"Fr": "6 H at 3.16 Å [FrH₆ octahedron, angles 87 to 93°]", "Rb1": "6 H at 3.07 Å [RbH₆ octahedron, angles 87 to 93°]", "Rb2": "6 H at 3.07 Å [RbH₆ octahedron, angles 86 to 94°]", "Rb3": "6 H at 2.98 Å [RbH₆ octahedron, angles 87 to 93°]", "H1": "3 Rb at 2.98 Å and 3 Fr at 3.16 Å", "H2": "4 Rb (2 at 2.98 and 2 at 3.07 Å) and 2 Fr at 3.16 Å"}, "lowest_mixture_of_other_formulas": [{"formula": "RbH", "space_group": "Fm-3m", "share_of_atoms": 0.625, "formation_energy_eV_per_atom": -0.279, "structure_is_from": "the Materials Project"}, {"formula": "FrH", "space_group": "Fm-3m", "share_of_atoms": 0.375, "formation_energy_eV_per_atom": -0.226, "structure_is_by_analogy": true}], "energy_above_that_mixture_meV_per_atom": 11}, "structure": {"cell": {"a": 8.661, "c": 21.304}, "sites": [["Fr", "9d", 0.5, 0, 0.5], ["Rb", "3a", 0, 0, 0], ["Rb", "3b", 0, 0, 0.5], ["Rb", "9e", 0.5, 0, 0], ["H", "6c", 0, 0, 0.2573], ["H", "18h", 0.1619, 0.8381, 0.5882]], "relaxed_in": "r²SCAN+rVV10", "before_relaxation": {"source": "a guess, made by putting other elements into another crystal's structure, with its cell estimated from like compounds, by learned potentials and a fit to DFT's volumes", "space_group": "R-3m", "cell": {"a": 8.734, "c": 21.492}, "sites": [["Fr", "9d", 0.5, 0, 0.5], ["Rb", "3a", 0, 0, 0], ["Rb", "3b", 0, 0, 0.5], ["Rb", "9e", 0.5, 0, 0], ["H", "6c", 0, 0, 0.2558], ["H", "18h", 0.162, 0.838, 0.5874]]}}, "notes_on_the_results": {"notes": ["The relaxed crystal is itself among the listed phases, one built by analogy with a form of Cs₃Rb₅H₈.", "No moments survive from a start with parallel spins.", "The band gap is direct, at Γ."]}, "run_times": {"relaxation_and_ground_state": ["The learned potential PET-MAD, first guess at the structure, which DFT may not use (16 atoms): 12 s on 4 vCPUs (AMD EPYC).", "r²SCAN+rVV10 single point, 3 runs (16 atoms): from 28 s (16 k-points) to 78 s (3×3×3 k-mesh, spin-polarised) on 4 vCPUs (Intel Xeon), summing to 2.5 min.", "r²SCAN+rVV10 relaxation (16 atoms, 3×3×3 k-mesh, 5 steps): 34 s on 16 vCPUs (Intel Xeon).", "r²SCAN+rVV10 single point with band energies (16 atoms, 3×3×3 k-mesh, bands at 35 k-points): 11 s on 16 vCPUs (Intel Xeon).", "r²SCAN+rVV10 single point with band energies (16 atoms, 3×3×3 k-mesh, bands at 3 k-points): 38 s on 4 vCPUs (Intel Xeon).", "r²SCAN+rVV10+SOC single point with band energies (16 atoms, 16 k-points, bands at 7 k-points): 20 s on 16 vCPUs (AMD EPYC).", "Together these used 31 vCPU-minutes."]}}